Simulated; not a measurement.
{"formula": "FeTiO3", "space_group": "R-3", "property": "relaxed structure and ground state", "method": {"name": "vdW-DF2", "program": "VASP 6.6.1", "in_general": "The crystal is relaxed with density functional theory in VASP, a plane-wave PAW code, using vdW-DF2, a nonlocal van der Waals functional, with spin. DFT starts from a learned potential's guess (PET-MAD or PET-OMat) where that lies near the starting structure, and from the starting structure too where the guess goes far. A few collinear magnetic orders are tried wherever a moment survives, and the relaxation keeps the starting symmetry unless such an order lowers it. All this is at 0 K, for perfectly ordered crystals, without zero-point energy, spin–orbit coupling or a Hubbard U. VASP gives the energies, forces and stresses, and our own optimiser moves the atoms and the cell, with the stress corrected for the finite cutoff.", "caveats": ["This functional's exchange is a GGA's, which makes a magnetic insulator's gap far too narrow, or closes it. In our test rev-vdW-DF2 gave NiCl₂ 1.0 eV, where HSE06 gave 4.2.", "The ground state's runs didn't search the filling of the open d or f shell, so a state of lower energy, perhaps with a gap, may have been missed."]}, "notes": ["This functional's exchange is a GGA's, which makes a magnetic insulator's gap far too narrow, or closes it. In our test rev-vdW-DF2 gave NiCl₂ 1.0 eV, where HSE06 gave 4.2."], "values": {"volume_Å3_per_atom": 11.14, "density_g_per_cm3": 4.52, "formation_energy_eV_per_atom": -2.528, "band_gap_eV": 0.0, "magnetic_order": "ferromagnetic", "net_spin_moment_μB_per_formula_unit": 4.0, "largest_atomic_spin_moment_μB": 3.32}, "structure": {"cell": {"a": 5.166, "c": 14.453}, "sites": [["Fe", "6c", 0, 0, 0.1471], ["Ti", "6c", 0, 0, 0.3539], ["O", "18f", 0.0141, 0.3664, 0.9214]], "relaxed_in": "vdW-DF2", "starting_structure": "a measured one from the Crystallography Open Database", "before_relaxation": {"space_group": "R-3", "cell": {"a": 5.088, "c": 14.091}, "sites": [["Fe", "6c", 0, 0, 0.1446], ["Ti", "6c", 0, 0, 0.3536], ["O", "18f", 0.0162, 0.373, 0.9217]]}}, "measured": ["Measured at an unlisted temperature: a = 5.088 Å and c = 14.091 Å (Yamanaka et al., Physics and Chemistry of Minerals, 2007; COD 9010912). The relaxed volume is 5.7% larger. In the measured cell, the relaxed fractional coordinates put every atom within 0.04 Å of its measured place."], "notes_on_the_results": {"notes": ["Relaxed FeTiO₃: space group R-3, 10 atoms in the primitive cell, 11.14 Å³ per atom, 4.52 g/cm³", "Neighbours: Fe has 6 O (3 at 2.10 and 3 at 2.23 Å) [FeO₆ octahedron, angles 77 to 100°]. Ti has 6 O (3 at 1.91 and 3 at 2.15 Å) [TiO₆ octahedron, uneven bonds, angles 80 to 102°]. O has 2 Ti at 1.91 and 2.15 Å and 2 Fe at 2.10 and 2.23 Å. The shortest Fe–Ti distance is 2.99 Å, Fe–Fe 3.04 Å and Ti–Ti 3.04 Å.", "Formation energy: −2.528 eV per atom, from ferromagnetic bcc Fe (space group Im-3m), hcp Ti (space group P6_3/mmc) and O₂ molecules.", "Magnetism: ferromagnetic, with a net moment of 4.00 μB per formula unit (μ₀M = 0.838 T). The moments within atomic spheres, whose radii are about 0.4 of each atom's shortest bond and so grow with it, are Fe 3.32, Ti 0.06, O 0.09 μB.", "This is the lowest state found from 14 collinear starts. On the structure to which parallel spins first relaxed, rougher runs with fewer k-points give the states these energies in meV per Fe, by the share of Fe–Fe pairs that are opposed: parallel, 0; none at 3.04 Å and half at 4.21 Å, +11.2; none at 3.04 Å and all at 4.21 Å, +20; 1/3 at 3.04 Å and none at 4.21 Å, +21; all at 3.04 Å and all at 4.21 Å, +136. With each relaxed and with the full k-points, the best other state (1/3 at 3.04 Å and all at 4.21 Å) lies 4.5 meV per Fe higher. The list leaves out further states, from +21 up.", "Parallel spins gain 21 meV per Fe on leaving the crystal's symmetry, under which the electrons share a degenerate level's orbitals equally. That comes from filling some of those orbitals rather than others, together with the distortion, and mostly from the filling if the atoms hardly move.", "That distortion strains the crystal by up to 1.8% and shifts atoms by up to 0.08 Å, which is averaged out in the structure above. Before that averaging, Fe has 6 O at 2.06 to 2.30 Å.", "Band gap (vdW-DF2): none, as the valence and conduction bands overlap, by at least 0.04 eV. The density of states at the Fermi level, averaged over about 0.1 eV, is 0.16 per eV per atom. Its spin polarisation is 100%, in favour of the minority spin. It is a half-metal: the majority spin has a gap of 1.75 eV, with the Fermi level 0.96 eV above the gap's lower edge."]}, "run_times": {"this_calculation": ["VASP, vdW-DF2 single point, 13 runs (10 atoms): from 39 s (5×5×5 k-mesh, light settings) to 22 min (98 k-points, spin-polarised, light settings) on 16 vCPUs, summing to 61 min.", "VASP, vdW-DF2 single point, 12 runs (spin-polarised): from 2.2 min to 47 min (both of those: 20 atoms, 64 k-points, light settings) on 32 vCPUs, summing to 1.9 h.", "The learned potential PET-OMat, finite-difference Hessian to precondition DFT's relaxation, 3 runs: from 8 s (10 atoms) to 11 s (20 atoms) on 4 vCPUs (AMD EPYC), summing to 29 s.", "VASP, vdW-DF2 relaxation (10 atoms, 200 k-points, spin-polarised, 5 steps): 25 min on 16 vCPUs (Intel Xeon).", "VASP, vdW-DF2 relaxation, 2 runs (20 atoms, spin-polarised): 34 min (48 k-points, 7 steps) and 48 min (210 k-points, 4 steps) on 32 vCPUs (AMD EPYC).", "VASP, vdW-DF2 single point with band energies (10 atoms, 448 k-points, bands at 642 k-points, spin-polarised): 26 min on 16 vCPUs (AMD EPYC).", "Together these used 135 vCPU-hours."]}}